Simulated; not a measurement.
{"formula": "Zr3Ti", "space_group": "Cmcm", "property": "magnetic ground state among collinear orders", "method": {"name": "r²SCAN", "program": "dft", "known_error": "On metals with no moment on V to Ni or in an f shell in our tests, it told rightly whether a magnet has a net moment or is an antiferromagnet in 4 of 7, gave moments to 7 of 18 that have no magnetic order, and made weak magnets' moments several times too large. Its competing phases and elements may have used any of our builds. Put on one zero, their energies agreed within 0.13 meV per atom in nine of ten, but about one magnetic run in fifty ended in another state."}, "notes": ["The moments are spins alone, and a site's is that within a sphere whose radius is about 0.4 of its atom's shortest bond.", "A label such as Zr1 counts that element's sites, in the structure's order."], "caution": "Some of these results are doubtful; see the notes after them.", "values": {"magnetic_order": "antiferromagnetic", "kind_of_order_is_decided_in_this_method": false, "net_moment_μB_per_formula_unit": 0.0, "site_moments_μB": {"Zr1": [0.08, -0.08], "Ti": [0.47, -0.47]}, "list_of_orders": [{"order": "the ground state's order (spins opposed in all of the Ti–Ti pairs at 3.08 Å and none at 5.50 Å)", "energy_meV_per_magnetic_atom": -2.4}, {"order": "no moments", "energy_meV_per_magnetic_atom": 0}]}, "structure": {"cell": {"a": 6.372, "b": 10.982, "c": 5.036}, "sites": [["Zr", "4c", 0, 0.0841, 0.25], ["Zr", "8g", 0.2457, 0.3374, 0.25], ["Ti", "4c", 0, 0.5814, 0.25]], "relaxed_in": "r²SCAN", "starting_structure": "a calculated one from the Open Quantum Materials Database"}, "ground_state": {"method": "r²SCAN", "program": "dft", "energy_above_hull_meV_per_atom": 63}, "notes_on_the_results": {"notes": ["By their coarse meshes of k-points, the list's energies can be several meV off.", "Another structure of this formula, one built by analogy with a form of HfZr₃, in space group P6_3/mmc, lies 20 meV per atom below the crystal.", "The magnetic order is undecided, since the lowest states are too close to rank with confidence. The values are for one of them. Spins are opposed in all of the Ti–Ti pairs at 3.09 Å. The spins form alternating (101) layers, 2.0 Å apart. Only some starts reach its moments, and DFT often gives such a metal moments that the real one lacks, so this one's may not be real.", "This is the lowest state found from 12 collinear starts. The list's distances and energies, per Ti, are from rougher runs with fewer k-points, on the structure relaxed from parallel spins. With the two compared states relaxed and with the full k-points, this state lies 2.5 meV per Ti below the state without moments."]}}